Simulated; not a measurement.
{"formula": "CsHSO4", "space_group": "P2_1/c", "property": "lattice thermal conductivity", "of": {"temperature_K": 300}, "method": {"name": "the phonons' Boltzmann equation with three-phonon, four-phonon and isotope scattering, and wave-like tunnelling between branches, on forces from r²SCAN", "program": "The DFT code, phono3py 4.13 and FourPhonon 1.3, with our own scripts for the force constants", "known_error": "In our tests near 300 K, some in PBEsol, crystals that were too anharmonic for this method or had imaginary modes came out at 0.3 to 4 times the measured value."}, "notes": ["The crystal is taken as perfectly ordered, and any mixing of its elements on one kind of site, as in a solid solution, would usually lower the conductivity, and greatly if their masses differ widely.", "Wavevectors q are in the reciprocal axes of the conventional cell.", "The remaining notes are on the crystal's structure and ground state.", "The gap in r²SCAN is typically 20 to 30% too narrow, by our tests."], "caution": "Some of these results are doubtful; see the notes after them.", "values": {"conductivity_W_per_m_K": null}, "structure": {"cell": {"a": 7.634, "b": 8.083, "c": 7.823, "beta": 105.03}, "sites": [["Cs", "4e", 0.2147, 0.1255, 0.1867], ["H", "4e", 0.3562, 0.6486, 0.9892], ["S", "4e", 0.2486, 0.638, 0.2184], ["O", "4e", 0.098, 0.7406, 0.1237], ["O", "4e", 0.1956, 0.0055, 0.8041], ["O", "4e", 0.3408, 0.5616, 0.0767], ["O", "4e", 0.3922, 0.7368, 0.3374]], "relaxed_in": "r²SCAN", "starting_structure": "a calculated one from the Materials Project"}, "ground_state": {"method": "r²SCAN", "program": "dft", "energy_above_hull_meV_per_atom": 0, "magnetic_order": "none"}, "notes_on_the_results": {"notes": ["The conductivity isn't settled, since the calculation gives its phonons a mean width of 55.7% of their frequencies, counting none as over 100%, which is too wide for the method, whose limit is 8%. That width may be the method's error, since the crystal has stiff bonds, with phonons up to 2981 cm⁻¹, and where such bonds swing, as in a molecular ion, this method can overstate four-phonon scattering. Without four-phonon scattering, whose calculated rates are unsure once they are so high, the mean width would be 5.7%. The fitted force constants give no imaginary phonon.", "The solution itself came to 0.96 W/(m K), as a mean over directions. That and the figures below may be far off, and count as no values. In our tests, crystals that were too anharmonic mostly came out at 0.4 to 0.9 times their measured conductivities, but CuI at 4 times. The force constants were fitted to the forces in 70 randomly displaced supercells, with Born charges found by perturbation theory with r²SCAN.", "By direction, the solution came to 0.82 W/(m K) along a, 1.08 along b and 0.95 along c, and its principal values are 0.81, 1.00 and 1.08. The lowest lies 15° from a.", "The heat capacity is 1.53 MJ/(m³ K). In displacements as large as classical thermal motion's, the cubic forces are 14% of the harmonic ones. The strongest bonds set that figure, which says little of a loosely held atom. Over all the modes, most of which carry little heat, the phonons' widths are on average 55.7% of their frequencies, and would be 5.7% without four-phonon scattering. Four-phonon collisions make 70% of the scattering of those that carry the heat.", "Half of the heat is carried by phonons below 30 cm⁻¹, and nine tenths below 573, in a spectrum that reaches 2981 and whose widest gap runs from 1359 to 2863. Half is carried by free paths of over 0.91 nm, in modes that hold 1.3% of the heat capacity. Half is carried by phonons that are faster than 1.4 km/s, and half by those that live longer than 0.90 ps. These medians follow whichever modes still carry the heat, so more scattering can raise them.", "By frequency, in steps of 100 cm⁻¹ from zero, the shares of the heat are 61, 4, 1, 0, 21 and 10%, with 3% above 600. By branch, counted from the lowest at each wavevector, the first 6 carry 17, 23, 15, 1, 0 and 1%, and the other 78 together 43%.", "These are the 8 modes with the largest shares of the heat on this mesh of 175 wavevectors, each with its number of equivalent wavevectors, its frequency, speed and lifetime, and their joint share: branch 3 at q = (1/7, 0, 0), ×2, 21 cm⁻¹, 3.2 km/s, 1.8 ps, 4.8%; branch 1 at q = (0, 0, 1/5), ×2, 12 cm⁻¹, 1.6 km/s, 3.8 ps, 3.9%; branch 2 at q = (1/7, 1/5, 0), ×4, 20 cm⁻¹, 1.8 km/s, 1.6 ps, 3.4%; branch 2 at q = (1/7, 0, 0), ×2, 8 cm⁻¹, 1.4 km/s, 5.8 ps, 2.9%; branch 3 at q = (0, 1/5, 0), ×2, 25 cm⁻¹, 2.7 km/s, 0.90 ps, 2.6%; branch 3 at q = (1/7, 0, −1/5), ×2, 29 cm⁻¹, 2.7 km/s, 0.93 ps, 2.4%; branch 1 at q = (1/7, 1/5, 0), ×4, 15 cm⁻¹, 1.9 km/s, 0.94 ps, 2.0%; branch 2 at q = (0, 1/5, 0), ×2, 14 cm⁻¹, 1.8 km/s, 1.6 ps, 1.9%. The modes nearest Γ also stand for the longer waves that the mesh misses, so their shares, and those of the lowest frequencies, depend on the mesh. The four-phonon rates are sampled at random, so the lifetime and share of a mode that is scattered mostly that way can be far off.", "It would be 26% higher without four-phonon scattering, the same with one isotope of each element, and the same by relaxation times, which treat every collision as resisting the flow. Tunnelling between modes gives 94% of it, or 0.91 W/(m K), which is left out of the shares of the heat above. In grains of 100 nm, whose walls scatter every phonon, it is 0.96 W/(m K), or 100% as much. That includes 0.91 W/(m K) of tunnelling, which was calculated again with the walls' scattering added to the modes' widths. Of the heat in those grains, tunnelling aside, half is carried below 31 cm⁻¹ and nine tenths below 573, and the lowest three branches carry 54%. With tunnelling, the conductivity within such a grain is 0.82 W/(m K) along a, 1.08 along b and 0.95 along c. Tunnelling isn't calculated again for the mean values without four-phonon scattering and with one isotope of each element, but is held at 0.91 W/(m K).", "By the fitted force constants, the lowest optical mode at Γ is 41 cm⁻¹, with 70% of its kinetic energy on Cs, 19% on O and 10% on S; and the lowest mode of the waves that double the cell, at q = (1/2, 0, 0), is 19 cm⁻¹, moving the atoms mostly along c, with 58% of its kinetic energy on Cs, 28% on O and 14% on S. Under 40 cm⁻¹ the fit can be off by tens of cm⁻¹, and can hide a weak instability. A mode can be low because its atoms are heavy, so these shares needn't show which atom is held most loosely.", "At 300 K its phonons are strongly damped. Heat then also shifts their frequencies, which is left out, and can change the value by a third or more. The widths and the four-phonon share may be too high, and the conductivity too low, since the crystal has stiff bonds, with phonons up to 2981 cm⁻¹, and where such bonds swing, as in a molecular ion, this method can overstate four-phonon scattering. Hydrogen's zero-point motion is large, and its effect on the force constants is left out. In our test, r²SCAN gave LiH 1.5 times its measured conductivity, and NaH 3 times a pressed pellet's.", "In its harmonic spectrum, by frozen waves, a mode at Γ or on the zone's boundary is too soft, beside the calculation's noise, to be sure of its frequency or that it's real."]}, "run_times": {"this_property": ["Drawing of randomly displaced supercells: 3 s on 4 vCPUs (AMD EPYC).", "r²SCAN single point, 72 runs: from 8 s (84 atoms, 4 k-points) to 26 s (140 atoms, 4 k-points) on 16 vCPUs, summing to 17 min.", "r²SCAN single point, 2 runs (112 atoms, 1 k-point): 16 s each on 4 vCPUs (Intel Xeon).", "r²SCAN DFPT permittivity and Born charges with their ground state (28 atoms, 3×3×3 k-mesh, further k-points of its own for the field's response): 21 s on 16 vCPUs (AMD EPYC).", "phono3py and FourPhonon, phonon Boltzmann transport with three-phonon scattering and randomly sampled four-phonon processes, after a fit of force constants to given forces (28 atoms, 175 three-phonon q-points): 6.9 min on 16 vCPUs (AMD EPYC).", "Together these used 6.4 vCPU-hours."]}}